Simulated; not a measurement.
{"formula": "Cu3NbSe3S", "space_group": "R3m", "property": "second-order optical susceptibility", "method": {"name": "r²SCAN perturbation theory to third order, for the electrons at low frequency with the ions held", "program": "The DFT code, with our own scripts for the figures over directions", "known_error": "In our tests on 17 crystals with gaps over 1.5 eV in r²SCAN, a main entry was typically 15% from the one measured with infrared light and at worst 3 times it, in NaNO₂, and small entries were far rougher."}, "notes": ["The response has local fields but no excitons, and keeps r²SCAN's own gap, which is about 1.6 eV on its k-mesh, though a mesh can miss the band edges.", "d is half of χ⁽²⁾, in Voigt's notation with x along a and z along c. Symmetry, and Kleinman's at low frequency, gives the entries that aren't listed, and all change sign in the inverted crystal.", "A powder's d is Kurtz and Perry's root mean square over orientations, which ignores phase matching. The largest d is a size, without its sign.", "Copper's filled 3d levels lie too high in r²SCAN, which often makes the gap far too narrow, so the electrons' response may be several times too large.", "The remaining notes are on the crystal's structure and ground state.", "r²SCAN puts Cu's and Ag's filled d levels too high, so such a compound's gap is typically 0.6 to 1.1 eV too narrow, and can close."], "values": {"powder_d_pm_per_V": 9.16, "largest_d_with_pump_and_harmonic_polarised_alike_pm_per_V": 12.4, "light_polarised_for_that_d": "at θ = 75° from z and φ = −30° from x", "d_pm_per_V": {"d33": -11.7, "d22": 10.7, "d31": 4.14}, "refractive_indices_for_light_polarised": {"across c": 2.608, "along c": 2.581}, "miller_ratio_pm_per_V": 0.048}, "structure": {"cell": {"a": 7.883, "c": 9.884}, "sites": [["Cu", "9b", 0.1635, 0.8365, 0], ["Nb", "3a", 0, 0, 0.1702], ["Se", "9b", 0.1693, 0.8307, 0.2502], ["S", "3a", 0, 0, 0.9359]], "relaxed_in": "r²SCAN", "starting_structure": "a calculated one from the Open Quantum Materials Database"}, "ground_state": {"method": "r²SCAN", "program": "dft", "energy_above_hull_meV_per_atom": 0, "magnetic_order": "none"}, "notes_on_the_results": {"notes": ["Miller's ratio is the powder's d over the cube of the mean linear susceptibility. The run bounds its own numerical error at 0.01 pm/V in an entry of d."]}, "run_times": {"this_property": ["r²SCAN DFPT Raman tensors and χ⁽²⁾ with their ground state (8 atoms, 4×4×4 k-mesh, 6×6×6 k-mesh for the density and further k-points of its own for the field's response): 95 s on 16 vCPUs (Intel Xeon)."]}}